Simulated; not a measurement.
{"formula": "LuFe2O4", "space_group": "R-3m", "property": "relaxed structure and ground state", "method": {"name": "RPBE", "program": "dft", "in_general": "The crystal is relaxed with density functional theory in a plane-wave PAW code, using RPBE, a GGA functional, with spin. DFT starts from a learned potential's guess (PET-MAD or PET-OMat) where that lies near the starting structure, and from the starting structure too where the guess goes far. A few collinear magnetic orders are tried wherever a moment survives, and the relaxation keeps the starting symmetry unless such an order lowers it. All this is at 0 K, for perfectly ordered crystals, without zero-point energy, spin–orbit coupling, a Hubbard U or long-range dispersion forces.", "caveats": ["The ground state's runs didn't search the filling of the open d or f shell, so a state of lower energy, perhaps with a gap, may have been missed."]}, "structure": {"cell": {"a": 3.463, "c": 25.623}, "sites": [["Lu", "3a", 0, 0, 0], ["Fe", "6c", 0, 0, 0.2132], ["O", "6c", 0, 0, 0.1272], ["O", "6c", 0, 0, 0.2917]], "relaxed_in": "RPBE", "starting_structure": "a calculated one from the Materials Project", "before_relaxation": {"space_group": "R-3m", "cell": {"a": 3.471, "c": 25.368}, "sites": [["Lu", "3a", 0, 0, 0], ["Fe", "6c", 0, 0, 0.2143], ["O", "6c", 0, 0, 0.1284], ["O", "6c", 0, 0, 0.293]]}}, "values": {"volume_Å3_per_atom": 12.67, "density_g_per_cm3": 6.57, "formation_energy_eV_per_atom": -1.874, "band_gap_eV": 0.0, "magnetic_order": "antiferromagnetic", "net_spin_moment_μB_per_formula_unit": 0.0, "largest_atomic_spin_moment_μB": 3.42}, "notes_on_the_results": {"notes": ["Relaxed LuFe₂O₄: space group R-3m, 7 atoms in the primitive cell, 12.67 Å³ per atom, 6.57 g/cm³", "Neighbours: Lu has 6 O at 2.27 Å [LuO₆ octahedron, angles 80 to 100°]. Fe has 5 O (4 at 2.01 and 1 at 2.20 Å) [FeO₅ trigonal bipyramid]. O1 has 4 Fe (3 at 2.01 and 1 at 2.20 Å). O2 has 1 Fe at 2.01 Å and 3 Lu at 2.27 Å. The shortest Fe–Fe distance is 3.11 Å, Lu–Lu 3.46 Å and Lu–Fe 3.67 Å.", "Formation energy: −1.874 eV per atom, from hcp Lu (space group P6_3/mmc), ferromagnetic bcc Fe (space group Im-3m) and O₂ molecules.", "Magnetism: antiferromagnetic, with no net moment. Spins are opposed in 1/3 of the Fe–Fe pairs at 3.11 Å and in 2/3 at 3.46 Å. The spins form alternating (012) layers, 2.9 Å apart. The moments within atomic spheres, whose radii are about 0.4 of each atom's shortest bond and so grow with it, are Fe ±3.42, O1 ±0.13, O2 ±0.09 μB.", "This is the lowest state found from 11 collinear starts. On the structure relaxed from parallel spins, rougher runs with fewer k-points give the states these energies in meV per Fe, by the share of Fe–Fe pairs that are opposed: 1/3 at 3.12 Å, 2/3 at 4.68 Å and 2/3 at 6.44 Å, −104; 1/3 at 3.12 Å, 2/3 at 4.68 Å and 1/3 at 6.44 Å, −103; this order (1/3 at 3.12 Å, all at 4.68 Å and 1/3 at 6.44 Å), −101; 1/3 at 3.12 Å, all at 4.68 Å and 2/3 at 6.44 Å, −100; parallel, 0; all at 3.12 Å, all at 4.68 Å and all at 6.44 Å, +34. With each relaxed and with the full k-points, this state lies 124 meV per Fe below parallel spins. The order that is lowest in the list ends 4.6 meV per Fe above this one. The list leaves out further states, from −67 up.", "This order strains the crystal by up to 0.8% and shifts atoms by up to 0.09 Å, which is averaged out in the structure above. Before that averaging, Fe has 5 O at 1.99 to 2.21 Å.", "Band gap (RPBE): none, as the valence and conduction bands overlap, by at least 0.13 eV. The density of states at the Fermi level, averaged over about 0.1 eV, is 0.23 per eV per atom."]}, "run_times": {"this_calculation": ["RPBE single point, 15 runs: from 4 s (7 atoms, 121 k-points, spin-polarised) to 20 s (14 atoms, 196 k-points, spin-polarised, light settings) on 4 vCPUs, summing to 3.1 min.", "RPBE single point, 4 runs (spin-polarised): from 8 s (28 atoms, 108 k-points, light settings) to 30 s (28 atoms, 288 k-points) on 16 vCPUs (AMD EPYC), summing to 60 s.", "RPBE relaxation, 3 runs (spin-polarised): from 6 s (7 atoms, 578 k-points, 7 steps) to 21 s (28 atoms, 60 k-points, 6 steps) on 16 vCPUs, summing to 37 s.", "RPBE single point with band energies, 2 runs (14 atoms, 576 k-points, spin-polarised): 11 s (bands at 45 k-points) and 22 s (bands at 351 k-points) on 16 vCPUs (AMD EPYC).", "Together these used 47 vCPU-minutes."]}}